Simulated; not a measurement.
{"formula": "Pb2PtF8", "space_group": "C2/m", "property": "refractive index and optical absorption", "method": {"name": "r²SCAN by independent particles, moved to HSE06's gap, without excitons, local fields, phonons or spin–orbit coupling", "program": "dft", "known_error": "In our tests on 54 crystals with direct gaps over 1.2 eV, it missed the refractive index measured below the gap by 3% on average, while Abbe numbers were about a quarter too high, and absorption near the edge was often only half the measured."}, "notes": ["If p, d or f levels of Pb and Pt form a band edge, spin–orbit coupling mixes them, which can brighten a weak or forbidden transition, though not one that parity forbids, and can shrink the spread between polarisations.", "If this gap lies between the filled and the empty d levels of Pt, excitations within that shell can absorb light far below it.", "The onsets share the error of HSE06's gap. We have no test on such crystals, and in our tests on nine compounds of Pd, Pt or Ir without moments, none an oxide, fluoride or chloride, HSE06 missed the measured gap by 0.3 eV on average, either way.", "In our tests on five halides of Tl or Pb, HSE06's gap with the coupling was 0.4 to 1.0 eV narrower than the measured one.", "Coordinates of k are in the reciprocal axes of the conventional cell.", "The remaining notes are on the crystal's structure and ground state.", "In our tests on compounds of Rh, Ir, Pd, Pt or Au with oxygen or a halogen, the gap in r²SCAN was typically 30 to 50% narrower than HSE06's, which may itself be too wide."], "caution": "The crystal's structure or ground state is in some doubt; see the notes after the results.", "values": {"refractive_index_at_long_wavelengths": 1.8, "electronic_permittivity": 3.23, "refractive_index_at_589_nm": 1.85, "refractive_index_at_589_nm_by_polarisation": {"at 28° from a": 1.78, "along b": 1.87, "at 60° from c": 1.88}, "birefringence_at_long_wavelengths": 0.08, "birefringence_at_589_nm": 0.097, "abbe_number": 22, "onset_of_direct_absorption_at_1_per_μm_eV": 3.69, "onset_above_band_gap_eV": 0.32, "onset_of_direct_absorption_at_10_per_μm_eV": 4.45, "direct_absorption_at_589_nm_per_μm": 0, "efficiency_of_an_ideal_solar_cell_0.5_μm_thick_by_direct_absorption_percent": 0.6}, "structure": {"cell": {"a": 11.627, "b": 7.627, "c": 4.756, "beta": 122.13}, "sites": [["Pb", "4i", 0.3427, 0, 0.0271], ["Pt", "2a", 0, 0, 0], ["F", "4i", 0.1202, 0, 0.4784], ["F", "4i", 0.4185, 0, 0.649], ["F", "8j", 0.1195, 0.1793, 0.9965]], "relaxed_in": "r²SCAN", "starting_structure": "a calculated one from the Alexandria database"}, "ground_state": {"method": "r²SCAN", "program": "dft", "energy_above_hull_meV_per_atom": 8, "magnetic_order": "none"}, "notes_on_the_results": {"notes": ["Every transition is moved up by 1.21 eV, which makes the least direct gap 3.58 eV, as in HSE06. The band gap in HSE06 is 3.37 eV, and without phonons nothing is absorbed between the two.", "The transition across r²SCAN's least direct gap, at the zone-boundary point k = (0, 0, 0.5), is forbidden or nearly so: its Kane energy 2|p|²/m is under 0.01 eV. The first transition at that point whose mean Kane energy is 1 eV or more lies 0.25 eV higher.", "Some polarisation reaches 1 per μm at 3.65 eV, and at 4.29 eV all of them do, a spread of 0.64 eV. The first polarisation lies along b and the last at 11° from c, 90° apart.", "Up to 11 eV, the mean ε₂, smoothed by 0.1 eV, has peaks of 0.86 at 4.0 eV, 2.0 at 5.0 eV and 5.9 at 8.5 eV.", "The remaining notes are on the crystal's structure and ground state.", "The crystal's relaxation moved far from the starting structure."]}, "run_times": {"this_property": ["HSE06 single point with band energies (11 atoms, 60 k-points, bands at 3 k-points): 19 s on 16 vCPUs (Intel Xeon).", "r²SCAN single point with independent-particle optics (11 atoms, 96 k-points, 48-point k-mesh for the optics, 93 bands, k·p interpolation between the k-points): 56 s on 4 vCPUs (Intel Xeon).", "r²SCAN single point with independent-particle optics (11 atoms, 96 k-points, 1 k-point for the optics, 22 empty bands): 17 s on 4 vCPUs (Intel Xeon).", "Together these used 9.9 vCPU-minutes."]}}